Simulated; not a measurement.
{"formula": "YbYAgS3", "space_group": "C2/m", "property": "orbital make-up of the electronic states", "method": {"name": "r²SCAN, with Löwdin's projections of the states", "program": "our DFT code", "known_error": "In our tests on 61 crystals, our DFT code and VASP agreed within 0.05 eV on a centre and 1 point on a share nine times in ten, but another choice of orbitals often changes a share by 10 to 60% of itself, and typically moves a centre by 0.1 eV, or by 0.3 for an early metal's d and 0.7 for a metal's p."}, "notes": ["Our DFT code projects the states on free atoms' orbitals, made orthogonal by Löwdin's method, and our own script averages over energy, so counts and shares are approximate.", "A shell's centre is the mean energy of the middle 80% of its filled states, over all its element's atoms, and its marks are the means around their 10% and 90% points. Its count includes its share of the bonds, so a formally empty shell has one too.", "Energies are from the Fermi level, and states are counted down to −12 eV, or −17 for Yb 5d, Y 4d and S 3p. A shell may have gaps between its marks, so its centre is a mean and needn't be a level. Weight in a distant band can pull a mark far out, and the centre too.", "Densities of states are of both spins, and are converged to about 5%, except beside narrow peaks and in dips. Those at the Fermi level are averaged over about 0.1 eV, so beside a steep edge they take in its tail.", "Most metals' empty p shells aren't projected on, so their neighbours' counts and shares take in part of that weight.", "The d shells of Yb and Y are wide enough to take in part of the neighbours' states, so their weight in the filled states and at the Fermi level can be too high.", "These states are calculated without spin–orbit coupling, which would split Yb 4f.", "The remaining notes are on the crystal's structure and ground state.", "r²SCAN binds trivalent Yb too weakly, by about 0.6 eV for each Yb atom beyond its usual error, and divalent YbCl₂ by 0.4, in our tests against measurement."], "caution": "The crystal's structure or ground state is in some doubt; see the notes after the results.", "structure": {"cell": {"a": 17.115, "b": 3.837, "c": 8.12, "beta": 103.88}, "sites": [["Ag", "4i", 0.0262, 0, 0.7152], ["Yb", "4i", 0.3672, 0, 0.928], ["Y", "4i", 0.3344, 0, 0.4082], ["S", "2a", 0, 0, 0], ["S", "2d", 0, 0.5, 0.5], ["S", "4i", 0.1705, 0, 0.3485], ["S", "4i", 0.1834, 0, 0.8406]], "relaxed_in": "r²SCAN", "starting_structure": "a calculated one from the Open Quantum Materials Database"}, "values": {"filled_shells": {"Ag 4d": {"electrons_per_atom": 9.8, "centre_eV": -5.03, "lower_mark_eV": -6.3, "upper_mark_eV": -3.0}, "Yb 5d": {"electrons_per_atom": 1.5, "centre_eV": null, "lower_mark_eV": null, "upper_mark_eV": -2.6}, "Yb 4f": {"electrons_per_atom": 13.8, "centre_eV": -0.1, "lower_mark_eV": -0.2, "upper_mark_eV": 0.0}, "Y 4d": {"electrons_per_atom": 1.8, "centre_eV": null, "lower_mark_eV": null, "upper_mark_eV": -2.1}, "S 3p": {"electrons_per_atom": 4.8, "centre_eV": -4.24, "lower_mark_eV": -6.2, "upper_mark_eV": -2.4}}, "states_at_the_fermi_level_per_eV_per_atom": null, "mean_states_per_eV_per_atom_in_ranges_from_the_fermi_level": {"−1.5 to 0 eV": 1.57, "−0.3 to 0 eV": 7.75, "0 to 0.3 eV": 0.062, "0 to 1.5 eV": 0.27}, "shares_at_the_fermi_level_percent": {"Yb 4f": 98, "S 3p": 1}, "states_at_the_fermi_level_per_eV_per_atom_of_its_element": null}, "ground_state": {"method": "r²SCAN", "program": "our DFT code", "energy_above_hull_meV_per_atom": 75, "magnetic_order": "none"}, "notes_on_the_results": {"notes": ["Part of Yb 5d lies far down, among the s bands, which pull its lower mark down to −13.9 eV, and can pull its centre too, which comes out at −6.55 eV, so neither is given as a value.", "Part of Y 4d lies far down, among the s bands, which pull its lower mark down to −12.9 eV, and can pull its centre too, which comes out at −5.21 eV, so neither is given as a value.", "No value is given for the states at the Fermi level, since the states vary too steeply with energy there for an average to describe them.", "Within 1.5 eV of the Fermi level the density of states, per eV and atom and averaged over about 0.1 eV, is highest (10.75) at −0.10 eV. It stays above half of that from −0.23 to +0.03 eV. Unaveraged, it is under 0.002, as in a gap or a very light band, from about −1.18 to −0.48 eV.", "The remaining notes are on the crystal's structure and ground state.", "r²SCAN puts ytterbium's filled 4f states too high, which often closes a gap. In that functional the crystal's electrons nearly fill whole bands, so the real one may well be a semiconductor."]}, "run_times": {"this_property": ["Our DFT code, r²SCAN single point with density of states (12 atoms, 500 k-points, 2,916-point k-mesh for the density of states): 2.6 min on 16 vCPUs (Intel Xeon)."]}}